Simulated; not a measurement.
{"formula": "Ca10Al6Si13N30", "space_group": "P1", "property": "orbital make-up of the electronic states", "method": {"name": "r²SCAN, with Löwdin's projections of the states", "program": "our DFT code", "known_error": "In our tests on 61 crystals, our DFT code and VASP agreed within 0.05 eV on a centre and 1 point on a share nine times in ten, but another choice of orbitals often changes a share by 10 to 60% of itself, and typically moves a centre by 0.1 eV, or by 0.3 for an early metal's d and 0.7 for a metal's p."}, "notes": ["Our DFT code projects the states on free atoms' orbitals, made orthogonal by Löwdin's method, and our own script averages over energy, so counts and shares are approximate.", "A shell's centre is the mean energy of the middle 80% of its filled states, over all its element's atoms, and its marks are the means around their 10% and 90% points. Its count includes its share of the bonds, so a formally empty shell has one too.", "What a shell has below the lowest energy that is counted, as in the 2s bands of N, O and F, is left out, so its count can be short.", "Energies are from the valence-band top, and states are counted down to −12 eV. A shell may have gaps between its marks, so its centre is a mean and needn't be a level. Weight in a distant band can pull a mark far out, and the centre too.", "The shares of the highest filled and the lowest empty state are means over any states that are degenerate with them. Those within 0.3 eV can differ, since a flatter band nearby can outweigh that state.", "The rest of the states lies in shells that aren't named, such as most elements' outer s, or in no orbital, as between the atoms. Most metals' empty p shells aren't projected on, so their neighbours' counts and shares take in part of that weight.", "The empty d shell of Ca is projected on for the shares, and not for the counts.", "The d shell of Ca is wide enough to take in part of the neighbours' states, so its weight in the filled states can be too high.", "The remaining notes are on the crystal's structure and ground state.", "The gap in r²SCAN is typically 20 to 30% too narrow, by our tests."], "structure": {"cell": {"a": 5.025, "b": 5.619, "c": 24.46, "alpha": 84.85, "beta": 89.87, "gamma": 90.02}, "sites": [["Ca", "1a", 0, 0, 0], ["Ca", "1a", 0.0052, 0.1808, 0.6017], ["Ca", "1a", 0.0013, 0.7305, 0.3729], ["Ca", "1a", 0.4627, 0.0035, 0.2176], ["Ca", "1a", 0.504, 0.2263, 0.8038], ["Ca", "1a", 0.5022, 0.6344, 0.0114], ["Ca", "1a", 0.5102, 0.8162, 0.6018], ["Ca", "1a", 0.4942, 0.3952, 0.3962], ["Ca", "1a", 0.9844, 0.4304, 0.2159], ["Ca", "1a", 1.0006, 0.6101, 0.8048], ["Al", "1a", 0.0319, 0.0472, 0.8743], ["Al", "1a", 0.5303, 0.7881, 0.7336], ["Al", "1a", 0.5253, 0.1208, 0.076], ["Al", "1a", 0.5331, 0.3172, 0.6716], ["Al", "1a", 0.5332, 0.7241, 0.8772], ["Al", "1a", 0.528, 0.8916, 0.4711], ["Si", "1a", 0.0191, 0.9275, 0.1348], ["Si", "1a", 0.0296, 0.5126, 0.9386], ["Si", "1a", 0.0273, 0.4359, 0.077], ["Si", "1a", 0.04, 0.1071, 0.7321], ["Si", "1a", 0.0415, 0.6285, 0.6716], ["Si", "1a", 0.0331, 0.6798, 0.5321], ["Si", "1a", 0.0338, 0.2016, 0.4719], ["Si", "1a", 0.4908, 0.9509, 0.3344], ["Si", "1a", 0.497, 0.4998, 0.2795], ["Si", "1a", 0.5169, 0.5961, 0.1392], ["Si", "1a", 0.5252, 0.2023, 0.9362], ["Si", "1a", 0.528, 0.3683, 0.5325], ["Si", "1a", 0.9773, 0.2507, 0.3345], ["N", "1a", -0.007, 0.303, 0.4057], ["N", "1a", 0.3151, 0.2385, 0.3122], ["N", "1a", 0.3433, 0.7444, 0.2981], ["N", "1a", 0.3644, 0.8722, 0.12], ["N", "1a", 0.3765, 0.6049, 0.6832], ["N", "1a", 0.3754, 0.0878, 0.7185], ["N", "1a", 0.3708, 0.4848, 0.9257], ["N", "1a", 0.3667, 0.4082, 0.0943], ["N", "1a", 0.3753, 0.6486, 0.5207], ["N", "1a", 0.3731, 0.1828, 0.4897], ["N", "1a", 0.3938, 0.0238, 0.8896], ["N", "1a", 0.4548, 0.8381, 0.4021], ["N", "1a", 0.4871, 0.0718, 0.002], ["N", "1a", 0.4887, 0.4892, 0.2071], ["N", "1a", 0.5034, 0.6554, 0.8049], ["N", "1a", 0.5083, 0.2462, 0.599], ["N", "1a", 0.8064, 0.014, 0.3204], ["N", "1a", 0.8089, 0.489, 0.3058], ["N", "1a", 0.8673, 0.2545, 0.9208], ["N", "1a", 0.8608, 0.636, 0.1182], ["N", "1a", 0.8759, 0.4093, 0.5156], ["N", "1a", 0.8965, 0.836, 0.7127], ["N", "1a", 0.8995, 0.3442, 0.6884], ["N", "1a", 0.8962, 0.7449, 0.8968], ["N", "1a", 0.8984, 0.1472, 0.0831], ["N", "1a", 0.8908, 0.922, 0.4938], ["N", "1a", 0.9626, 0.0135, 0.1959], ["N", "1a", 0.9865, 0.1507, 0.8001], ["N", "1a", 0.9894, 0.724, 0.6018], ["N", "1a", 0.9958, 0.5585, 0.0083]], "relaxed_in": "r²SCAN", "starting_structure": "a calculated one from the Materials Project"}, "values": {"filled_shells": {"Al 3p": {"electrons_per_atom": 0.9, "centre_eV": -4.89, "lower_mark_eV": -7.4, "upper_mark_eV": -2.8}, "Si 3p": {"electrons_per_atom": 1.2, "centre_eV": -5.77, "lower_mark_eV": -8.1, "upper_mark_eV": -3.1}, "N 2p": {"electrons_per_atom": 4.6, "centre_eV": -4.0, "lower_mark_eV": -7.6, "upper_mark_eV": -1.5}}, "shares_within_0.3_eV_of_the_valence_band_top_percent": {"N 2p": 85, "Ca 3d": 7, "Si 3p": 3, "the rest": 6}, "shares_within_0.3_eV_of_the_conduction_band_bottom_percent": {"Ca 3d": 84, "Si 3p": 4, "N 2p": 3, "Al 3p": 2, "the rest": 8}, "shares_of_the_highest_filled_state_percent": {"N 2p": 85, "Ca 3d": 6, "Si 3p": 3, "the rest": 6}, "shares_of_the_lowest_empty_state_percent": {"Ca 3d": 85, "Si 3p": 4, "N 2p": 3, "Al 3p": 2, "the rest": 6}}, "ground_state": {"method": "r²SCAN", "program": "our DFT code", "energy_above_hull_meV_per_atom": 63, "magnetic_order": "none"}, "run_times": {"this_property": ["Our DFT code, r²SCAN single point with density of states, 2 runs (59 atoms, 75 k-points, 330-point k-mesh for the density of states): 13 min each on 16 vCPUs (AMD EPYC).", "Of these, the runs added for the analysis of the shells (methods run: r²SCAN) used 3.3 vCPU-hours.", "Of these, the runs added for the analysis of the band edges (methods run: r²SCAN) used 3.5 vCPU-hours.", "A calculation may also rest on runs that weren't added for it."]}}